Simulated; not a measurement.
{"formula": "SrCa2Pd7Pt2", "space_group": "R-3m", "property": "orbital make-up of the electronic states", "method": {"name": "r²SCAN, with Löwdin's projections of the states", "program": "our DFT code", "known_error": "In our tests on 61 crystals, our DFT code and VASP agreed within 0.05 eV on a centre and 1 point on a share nine times in ten, but another choice of orbitals often changes a share by 10 to 60% of itself, and typically moves a centre by 0.1 eV, or by 0.3 for an early metal's d and 0.7 for a metal's p."}, "notes": ["Our DFT code projects the states on free atoms' orbitals, made orthogonal by Löwdin's method, and our own script averages over energy, so counts and shares are approximate.", "A shell's centre is the mean energy of the middle 80% of its filled states, over all its element's atoms, and its marks are the means around their 10% and 90% points. Its count includes its share of the bonds, so a formally empty shell has one too.", "Energies are from the Fermi level, and states are counted down to −12 eV. A shell may have gaps between its marks, so its centre is a mean and needn't be a level. Weight in a distant band can pull a mark far out, and the centre too.", "Densities of states are of both spins, and are converged to about 5%, except beside narrow peaks and in dips. Those at the Fermi level are averaged over about 0.1 eV, so beside a steep edge they take in its tail.", "The rest of the states lies in shells that aren't named, such as most elements' outer s, or in no orbital, as between the atoms. Most metals' empty p shells aren't projected on, so their neighbours' counts and shares take in part of that weight.", "The empty d shells of Sr and Ca are projected on for the shares, and not for the counts.", "The d shells of Sr and Ca are wide enough to take in part of the neighbours' states, so their weight at the Fermi level can be too high.", "These states are calculated without spin–orbit coupling, which would split Pt 5d."], "structure": {"cell": {"a": 5.432, "c": 26.276}, "sites": [["Sr", "3a", 0, 0, 0], ["Ca", "6c", 0, 0, 0.1404], ["Pd", "3b", 0, 0, 0.5], ["Pd", "18h", 0.1652, 0.8348, 0.2491], ["Pt", "6c", 0, 0, 0.3327]], "relaxed_in": "r²SCAN", "starting_structure": "a calculated one from the Open Quantum Materials Database"}, "values": {"filled_shells": {"Pd 4d": {"electrons_per_atom": 9.4, "centre_eV": -2.73, "lower_mark_eV": -4.4, "upper_mark_eV": -1.0}, "Pt 5d": {"electrons_per_atom": 9.2, "centre_eV": -2.48, "lower_mark_eV": -4.5, "upper_mark_eV": -0.7}}, "states_at_the_fermi_level_per_eV_per_atom": 0.85, "mean_states_per_eV_per_atom_in_ranges_from_the_fermi_level": {"−1.5 to 0 eV": 1.16, "−0.3 to 0 eV": 0.67, "0 to 0.3 eV": 0.68, "0 to 1.5 eV": 0.36}, "shares_at_the_fermi_level_percent": {"Pd 4d": 60, "Pt 5d": 24, "Ca 3d": 2, "Sr 4d": 2, "the rest": 11}, "states_at_the_fermi_level_per_eV_per_atom_of_its_element": {"Sr 4d": 0.21, "Ca 3d": 0.12, "Pd 4d": 0.88, "Pt 5d": 1.23}}, "ground_state": {"method": "r²SCAN", "program": "our DFT code", "energy_above_hull_meV_per_atom": 76, "magnetic_order": "none"}, "notes_on_the_results": {"notes": ["Within 1.5 eV of the Fermi level the density of states, per eV and atom and averaged over about 0.1 eV, is highest (1.79) at −1.15 eV. Within 1.5 eV of the Fermi level it is lowest (0.23) at +0.45 eV."]}, "run_times": {"this_property": ["Our DFT code, r²SCAN single point with density of states, 2 runs (12 atoms, 8×8×8 k-mesh, 14×14×14 k-mesh for the density of states): 40 s each on 16 vCPUs (AMD EPYC).", "Of these, the runs added for the analysis of the shells (methods run: r²SCAN) used 11 vCPU-minutes.", "Of these, the runs added for the analysis of the Fermi level (methods run: r²SCAN) used 11 vCPU-minutes.", "A calculation may also rest on runs that weren't added for it."]}}